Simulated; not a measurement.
{"formula": "MoCr2Ga", "space_group": "P4_2/mmc", "property": "Bader charges", "method": {"name": "r²SCAN, with Bader's analysis of the density", "program": "our DFT code", "known_error": "In our tests on over 100 crystals, our DFT code's and VASP's mean charges of an element differed by 0.01 e in the median, and by about 0.3 e at most, in perchlorates, where our DFT code's match a calculation with all the electrons."}, "notes": ["A Bader charge is not an oxidation state: in a salt it's usually smaller, and in an alloy it also counts how the atoms share the space.", "Our own script averages the atoms' charges, and gives any maximum of the density on a bond between two like atoms of a non-metal or metalloid to those atoms.", "Electrons between the atoms, as in an electride, count as an atom's unless the density has a maximum there.", "The remaining notes are on the crystal's structure and ground state.", "r²SCAN puts the magnetic metals Cr, Fe and Co too low in energy beside many of their compounds, so one that has been made can seem unstable, most of all where that element is among its competing phases.", "r²SCAN can give a metal moments that are too large, or that the real one lacks, and can choose the wrong order."], "caution": "The crystal's structure or ground state is in some doubt; see the notes after the results.", "values": {"mean_charges_e": {"Mo": -0.1, "Cr": 0.32, "Ga": -0.55}, "mean_basin_volumes_Å3": {"Mo": 16.2, "Cr": 12.4, "Ga": 15.0}}, "structure": {"cell": {"a": 4.798, "c": 4.864}, "sites": [["Mo", "2e", 0, 0, 0.25], ["Cr", "4k", 0.2521, 0.5, 0.5], ["Ga", "2c", 0, 0.5, 0]], "relaxed_in": "r²SCAN", "starting_structure": "a calculated one from the Open Quantum Materials Database"}, "ground_state": {"method": "r²SCAN", "program": "our DFT code", "energy_above_hull_meV_per_atom": 123, "magnetic_order": "antiferromagnetic"}, "notes_on_the_results": {"notes": ["The remaining notes are on the crystal's structure and ground state.", "In its magnetic order, a distortion strains the crystal by up to 0.4%, which is averaged out in the structure that is given."]}, "run_times": {"this_property": ["Our DFT code, r²SCAN single point with Bader charges (8 atoms, 864 k-points, spin-polarised): 74 s on 16 vCPUs (Intel Xeon)."]}}